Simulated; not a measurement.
{"formula": "ZrSe0.75S2.25", "space_group": "P2_1/m", "property": "random alloy", "of": {"alloy": "Zr(Se1-xSx)3", "x": 0.75}, "method": {"name": "r²SCAN+rVV10 on a special quasirandom cell of 96 atoms, at 0 K and without the entropy of mixing; the gap is HSE06's without spin–orbit coupling, self-consistent on one k-point, plus what a dense mesh adds in the end members, and with degenerate band edges averaged", "program": "The DFT code, and icet 4.0 for the arrangement", "known_error": "In our tests on 150 semiconductors to which it gave 1 to 4 eV, HSE06 missed the measured gap by 0.3 eV on average, and was up to about 1 eV too narrow in ionic ones; in 15 alloys, mostly of tetrahedral semiconductors, its bowing was 0.2 eV off on average."}, "notes": ["The distances are means over each shared site's 1 or 4 nearest atoms.", "Se is spread evenly over 3 kinds of site, though real atoms may prefer one.", "Coordinates of k are in the reciprocal axes of the conventional cell."], "values": {"band_gap_eV": 1.78, "band_gap_with_spin_orbit_eV": 1.76, "gap_type": "indirect", "valence_top_at": "near k = (0.1, 0, −0.01)", "conduction_bottom_at": "zone-boundary point k = (0, 0, 0.5)", "least_direct_gap_eV": 1.86, "gaps_to_the_conduction_edge_at_other_points_eV": {"zone-boundary point k = (0.5, 0, 0)": 1.98, "zone-boundary point k = (0.5, 0, −0.5)": 2.03}, "bowing_at_this_x_eV": 0.4, "end_members_gaps_in_this_structure_eV": {"ZrSe3": 1.04, "ZrS3": 2.04}, "mixing_energy_meV_per_atom": 8.0, "interaction_parameter_eV_per_shared_site": 0.057, "formation_energy_eV_per_atom": -1.382, "density_g_per_cm3": 4.24, "volume_Å3_per_atom": 21.79, "volume_above_vegards_law_percent": 0.5, "mean_nearest_neighbour_distances_Å": {"Zr–Se": 2.76, "Zr–S": 2.68, "Se–Se": 2.34, "Se–S": 2.21, "S–S": 2.07}}, "structure": {"cell": {"a": 5.219, "b": 3.667, "c": 9.185, "beta": 97.44}, "sites": [["Zr", "2e", 0.2151, 0.25, 0.3457], [{"Se": 0.25, "S": 0.75}, "2e", 0.0316, 0.25, 0.8265], [{"Se": 0.25, "S": 0.75}, "2e", 0.6232, 0.25, 0.8302], [{"Se": 0.25, "S": 0.75}, "2e", 0.7374, 0.25, 0.446]], "relaxed_in": "r²SCAN+rVV10", "starting_structure": "one between the relaxed ZrSe3 and ZrS3, both begun in the structure of ZrSe3, which is a measured one from the Crystallography Open Database"}, "ground_state": {"method": "r²SCAN+rVV10", "program": "dft", "energy_above_hull_meV_per_atom": 19}, "notes_on_the_results": {"notes": ["The gap with spin–orbit coupling is HSE06's, less the 0.02 eV that the coupling takes from r²SCAN+rVV10's gap in this cell.", "The bowing is of the gap from near k = (0.1, 0, −0.01) to zone-boundary point k = (0, 0, 0.5), which is 1.30 eV in ZrSe3 and 2.04 in ZrS3.", "Among measured and predicted phases the hull is of ZrSeS2 (P2_1/m) and ZrS3 (P2_1/m), and lies 11 meV per atom below the end members in this structure, from which the mixing energy is taken.", "The structure is the supercell's average, in ZrSe3's symmetry, and the atoms lie up to 0.23 Å from its sites. A learned potential took the relaxation's first steps, and DFT finished it.", "The formation energy is relative to ω-Zr (lower in r²SCAN+rVV10 than its usual form), orthorhombic S₈ and trigonal Se."]}, "run_times": {"this_property": ["r²SCAN+rVV10 single point, 2 runs (8 atoms): 15 s (48 k-points, spin-polarised) and 30 s (256 k-points) on 4 vCPUs (Intel Xeon).", "r²SCAN+rVV10 relaxation, 2 runs (8 atoms): 8 s (210 k-points, 4 steps) and 18 s (96 k-points, 8 steps) on 16 vCPUs.", "r²SCAN+rVV10 single point with band energies (8 atoms, 120 k-points, bands at 191 k-points): 10 s on 16 vCPUs (Intel Xeon).", "r²SCAN+rVV10 single point with band energies, 3 runs (8 atoms, 120 k-points): from 14 s (bands at 11 k-points) to 23 s (bands at 29 k-points) on 4 vCPUs (Intel Xeon), summing to 54 s.", "The learned potential PET-MAD, first guess at the structure, which DFT may not use (8 atoms): 13 s on 4 vCPUs (Intel Xeon).", "r²SCAN+rVV10 single point, 4 runs (8 atoms): from 15 s to 24 s (both of those: 96 k-points) on 4 vCPUs (Intel Xeon), summing to 81 s.", "r²SCAN+rVV10 relaxation, 3 runs (8 atoms): from 11 s (60 k-points, 4 steps) to 20 s (60 k-points, 8 steps) on 4 vCPUs (Intel Xeon), summing to 47 s.", "r²SCAN+rVV10 relaxation, 2 runs: 5 s (8 atoms, 210 k-points, 3 steps) and 2.8 min (96 atoms, 2×2×2 k-mesh, 6 steps) on 16 vCPUs.", "r²SCAN+rVV10 single point with band energies, 2 runs: 3 s (8 atoms, 60 k-points, bands at 125 k-points) and 17 s (96 atoms, 1 k-point, bands at 4 k-points) on 16 vCPUs (AMD EPYC).", "r²SCAN+rVV10 single point with band energies, 4 runs (8 atoms): from 7 s (60 k-points, bands at 10 k-points) to 14 s (60 k-points, bands at 38 k-points) on 4 vCPUs (Intel Xeon), summing to 41 s.", "The learned potential PET-MAD, relaxations of the shaken end members, with the choice of their supercell (96 atoms): 33 s on 4 vCPUs (Intel Xeon).", "HSE06 single point with band energies, 4 runs (8 atoms, bands at 4 k-points): from 10 s (96 k-points) to 54 s (80 k-points) on 16 vCPUs, summing to 98 s.", "icet and the learned potential PET-MAD, search for a special quasirandom structure, and its relaxation to start DFT from (96 atoms): 70 s on 4 vCPUs (AMD EPYC).", "r²SCAN+rVV10+SOC single point with band energies, 2 runs (8 atoms, 12 k-points, bands at 4 k-points): 17 to 27 s each on 4 vCPUs (Intel Xeon).", "r²SCAN+rVV10+SOC single point with band energies (96 atoms, 1 k-point, bands at 2 k-points): 3.5 min on 16 vCPUs (Intel Xeon).", "HSE06 single point with unfolded bands (96 atoms, 1 k-point, bands at 4 k-points): 64 min on 16 vCPUs (Intel Xeon).", "Together these used 20 vCPU-hours.", "Its runs, timed or not, include those on its pure end members."]}}